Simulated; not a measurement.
{"material": "GaN with Be on 6.25% of the cation sites and compensating vacancies on 2.08% of the N sites, stress-free", "series": ["Wurtzites with 3 Be on cation sites and 1 anion vacancy, in a cell of 48 formula units, stress-free: the host changes", "GaN with 3 X on cation sites and 1 anion vacancy, in a cell of 48 formula units, stress-free: the element X changes", "GaN with 3n Be on cation sites and n anion vacancies, in a cell of 48 formula units, stress-free: the number n changes"], "method": "Plane-wave PAW DFT in our DFT code, with static nuclei, in a neutral periodic cell of 48 formula units, Ga45Be3N47. Structures were searched with the learned potential PET-MAD, which also proposed the steps, and relaxed on r²SCAN+rVV10's forces at the k-point (¼, ¼, ¼). Values in r²SCAN, PBEsol and LDA are each relaxed again in that functional, on its own lattice, and HSE06's are single points on the r²SCAN+rVV10 structures. Energies, gaps and charges are taken on four k-points that include Γ, after a search for lower electronic states, which also tries spin in the main method, and in the others if the gap is narrow. A gap is between the last filled and the first empty level there, a defect's included. The smooth cutoff is centred at 570 eV, or 510 eV in HSE06. The cell's size and c/a are free, and it keeps its hexagonal shape. The cations are in one fixed quasi-random arrangement. Coordinations are Hoppe's effective ones, with their weighted bond lengths. The dopants' and vacancies' sites aren't searched again in the reversed state, so it can differ in energy. Uniform reversal is a climbing elastic band on which the columns of atoms along c are held in step. The atoms are otherwise free. A barrier is its top over the starting state. That top wasn't tested for a second unstable direction, so a lower way may lie beside it. The polarisation is half the charge that a reversal moves along c, by Berry phases. Those phases, and the images' and the reversed state's energies, are at (¼, ¼, ¼). The steepest slope is the field along c at which the band's own path would run downhill throughout. Nothing is relaxed in a field, so it only estimates the intrinsic coercive field. Real films switch by nuclei and moving walls, at lower fields. The free path holds no atoms, and its barrier depends on the cell's size. It was searched with PET-MAD, on which its way between the saddles rests. The other methods have only the saddle that is highest in the main one.", "known_errors": ["The checks against measurements give mean differences, for r²SCAN+rVV10 unless another method is named. Our marks were set beforehand. A value's is in brackets, and changes between compositions or stresses have to be within 50% of their size, with 80% going the right way.", "The polarisation, against the remanent one of AlScN, AlBN, AlYN, AlGdN, GaScN and ZnMgO films: 7% off on 15 values (mark 10%); the changes are 37% off; 6 of 6 go the right way. This met our marks.", "The steepest slope of a uniform reversal's energy against its polarisation, in stress-free cells, against alloy films' coercive fields: 4.0 times as large on 9 values (mark 50%). This missed our marks. In clamped AlScN it's 6 times. Films switch by nuclei and moving walls.", "That slope's relative changes, against those of coercive fields: the changes are 39% off; 12 of 14 go the right way. This met our marks.", "Barriers have no measured values. Other dopants weren't checked, nor the effects of vacancies.", "VASP's r²SCAN+rVV10 differs by 1% on 6 barriers (of 228 meV per formula unit on average).", "In undoped crystals, on 24 barriers (of 409 meV per formula unit on average), the differences from the RPA are 3% for r²SCAN+rVV10, 4% for r²SCAN, 8% for PBEsol, 4% for LDA and 2% for HSE06.", "The free path is searched twice, the second time harder, and the lower sound one is kept. ", "Our DFT code warns that the Berry phases' mesh is coarse, but 2×2×4 k-points changed 7 polarisations by 0.2% at most.", "Another quasi-random arrangement of the dopants changed 12 uniform barriers by 4% on average, and 19 meV per formula unit at most."], "starting_state": {"r²SCAN+rVV10": {"a_A": 3.162, "c_A": 5.161, "c_over_a": 1.632, "mean_u": 0.3766, "least_and_most_buckling_of_a_column_A": [0.41, 0.71], "volume_per_cation_site_A3": 22.35, "by_element": {"Ga": {"coordination": 3.9, "bond_A": 1.938, "bader_charge_e": 1.66}, "Be": {"coordination": 3.6, "bond_A": 1.774, "bader_charge_e": 1.73}, "N": {"coordination": 3.9, "bond_A": 1.925, "bader_charge_e": -1.7}}}, "gap_eV": {"r²SCAN+rVV10": 1.32, "HSE06": 2.11}}, "uniform_reversal": {"by the layered hexagonal structure": {"motion": "Each buckled layer flattens, and buckles the other way.", "barrier_meV_per_formula_unit": {"r²SCAN+rVV10": 446.6, "r²SCAN": 452.9, "PBEsol": 425.7, "LDA": 442.5, "HSE06": 450.3}, "polarisation_uC_per_cm2": {"r²SCAN+rVV10": 133.2, "r²SCAN": 132.5, "PBEsol": 132.8, "LDA": 135.6}, "steepest_slope_as_a_field_there_and_back_MV_per_cm": {"r²SCAN+rVV10": [41.3, 40.2], "r²SCAN": [41.2, 39.6], "PBEsol": [39.7, 38.8], "LDA": [41.2, 40.3]}, "reversed_state's_energy_meV_per_formula_unit": {"r²SCAN+rVV10": 19.5, "r²SCAN": 19.9, "PBEsol": 17.6, "LDA": 18.3}, "r²SCAN+rVV10": {"anions'_mean_travel_against_the_cations_A": 1.272, "effective_charge_of_an_anion_over_that_travel_e": -2.98, "images": {"charge_switched_uC_per_cm2": [0.0, 5.7, 15.1, 31.3, 57.7, 93.6, 135.9, 173.8, 207.5, 233.6, 250.3, 260.3, 266.3], "energy_meV_per_formula_unit": [0.0, 20.6, 75.3, 160.8, 277.7, 395.2, 447.1, 404.7, 299.3, 184.3, 97.0, 40.7, 19.5], "largest_force_left_eV_per_A": 0.06}}, "top": {"r²SCAN+rVV10": {"a_A": 3.287, "c_A": 4.67, "c_over_a": 1.421, "mean_u": 0.502, "least_and_most_buckling_of_a_column_A": [-0.06, 0.0], "volume_per_cation_site_A3": 21.84, "by_element": {"Ga": {"coordination": 3.6, "bond_A": 1.94, "bader_charge_e": 1.69}, "Be": {"coordination": 3.0, "bond_A": 1.736, "bader_charge_e": 1.74}, "N": {"coordination": 3.5, "bond_A": 1.919, "bader_charge_e": -1.73}}}, "gap_eV": {"r²SCAN+rVV10": 0.87, "HSE06": 1.56}}}}, "lowest_free_path_found": {"search": "PET-MAD relaxed 10 paths, towards 1 reversed state. The one that was kept, by its r²SCAN+rVV10 top, began as the route by the layered hexagonal structure, taken by single columns. It has 20 high summits in PET-MAD, of which r²SCAN+rVV10 refined 1.", "barrier_meV_per_formula_unit": {"r²SCAN+rVV10": 112.4, "r²SCAN": 106.9, "PBEsol": 106.1, "LDA": 113.4, "HSE06": 104.0}, "r²SCAN+rVV10": {"barrier_eV_per_cell": 5.4, "barrier_over_the_lowest_uniform_one": 0.25, "columns_at_the_top": {"under a fifth of the way": 13, "on their way": 1, "over four fifths of the way": 10}}, "top": {"r²SCAN+rVV10": {"a_A": 3.173, "c_A": 5.243, "c_over_a": 1.652, "mean_u": 0.4846, "least_and_most_buckling_of_a_column_A": [-0.73, 0.72], "volume_per_cation_site_A3": 22.86, "by_element": {"Ga": {"coordination": 3.9, "bond_A": 1.935, "bader_charge_e": 1.66}, "Be": {"coordination": 3.6, "bond_A": 1.773, "bader_charge_e": 1.73}, "N": {"coordination": 3.9, "bond_A": 1.922, "bader_charge_e": -1.7}}}, "gap_eV": {"r²SCAN+rVV10": 1.1, "HSE06": 1.89}}}, "changes": {"from": "GaN, stress-free", "the barrier to uniform reversal by the layered hexagonal structure, in meV per formula unit": {"r²SCAN+rVV10": -43.6, "r²SCAN": -42.5, "PBEsol": -42.4, "LDA": -44.5, "HSE06": -39.4, "methods_agree_on_the_sign": "yes"}, "the barrier on the lowest free path found, in meV per formula unit": {"r²SCAN+rVV10": -13.8, "r²SCAN": -13.1, "PBEsol": -12.4, "LDA": -13.2, "HSE06": -12.4, "methods_agree_on_the_sign": "yes"}, "the polarisation that reverses by the layered hexagonal structure, in μC/cm²": {"r²SCAN+rVV10": -1.0, "r²SCAN": -1.0, "PBEsol": -0.9, "LDA": -1.0, "methods_agree_on_the_sign": "yes"}}, "r²SCAN+rVV10_structure_at_the_top_by_the_layered_hexagonal_structure": {"cell_A": [[9.86, 0.0, 0.0], [0.0, 11.385, 0.0], [0.0, 0.0, 9.34]], "fractional_positions": {"Ga": "0.9992 0.9980 0.9691; 0.1678 0.2491 0.9674; 0.9988 0.1673 0.2176; 0.1678 0.4155 0.2160; 0.0089 0.0014 0.4684; 0.1709 0.2451 0.4709; 0.9996 0.1660 0.7204; 0.1719 0.4153 0.7220; 0.9994 0.5004 0.9672; 0.1676 0.7508 0.9687; 0.9986 0.6659 0.2257; 0.1698 0.9183 0.2179; 0.0050 0.4973 0.4708; 0.1697 0.7567 0.4690; 0.0011 0.6663 0.7117; 0.1712 0.9186 0.7194; 0.3354 0.9999 0.9689; 0.4998 0.2542 0.9651; 0.3352 0.1637 0.2194; 0.5000 0.4191 0.2258; 0.4930 0.2444 0.4720; 0.3373 0.1676 0.7191; 0.3383 0.4993 0.9635; 0.5010 0.7503 0.9751; 0.3370 0.6651 0.2263; 0.4998 0.9166 0.2297; 0.3334 0.4958 0.4737; 0.4811 0.7636 0.4636; 0.3362 0.6611 0.7110; 0.4976 0.9195 0.7071; 0.6659 0.9985 0.9671; 0.8321 0.2509 0.9686; 0.6650 0.1680 0.2165; 0.8302 0.4223 0.2279; 0.6608 0.0041 0.4699; 0.8346 0.2464 0.4697; 0.6621 0.1724 0.7209; 0.8301 0.4179 0.7115; 0.6659 0.4994 0.9746; 0.8330 0.7500 0.9755; 0.8304 0.9149 0.2288; 0.6614 0.4816 0.4688; 0.8473 0.7569 0.4623; 0.6636 0.6610 0.7316; 0.8307 0.9174 0.7080", "Be": "0.3306 0.0041 0.4688; 0.4964 0.4154 0.7125; 0.6669 0.6666 0.2111", "N": "0.9985 0.9978 0.2211; 0.1677 0.2490 0.2206; 0.0008 0.1667 0.4670; 0.1684 0.4130 0.4751; 0.9997 0.9981 0.7181; 0.1665 0.2479 0.7194; 0.9990 0.1658 0.9728; 0.1672 0.4178 0.9646; 0.0006 0.4994 0.2187; 0.1681 0.7499 0.2179; 0.0073 0.6657 0.4683; 0.1814 0.9237 0.4705; 0.0003 0.5001 0.7210; 0.1688 0.7489 0.7216; 0.9964 0.6686 0.9709; 0.1642 0.9158 0.9686; 0.3357 0.9981 0.1963; 0.4999 0.2490 0.2188; 0.3318 0.1521 0.4722; 0.4926 0.4093 0.4485; 0.3361 0.0008 0.7435; 0.4990 0.2651 0.7203; 0.3350 0.1701 0.9679; 0.5055 0.4199 0.9910; 0.3303 0.5014 0.2161; 0.5165 0.7431 0.2520; 0.3282 0.6632 0.4731; 0.4838 0.9307 0.4685; 0.3475 0.4931 0.7231; 0.5070 0.7485 0.6866; 0.3382 0.6683 0.9661; 0.5043 0.9106 0.9701; 0.6667 0.0007 0.2217; 0.8312 0.2540 0.2161; 0.6657 0.1695 0.4734; 0.8379 0.4135 0.4731; 0.6649 0.0022 0.7169; 0.8336 0.2511 0.7241; 0.6655 0.1656 0.9658; 0.8297 0.4200 0.9682; 0.6682 0.5196 0.2520; 0.8181 0.7424 0.2485; 0.8340 0.9226 0.4714; 0.6535 0.4981 0.6915; 0.8256 0.7446 0.6892; 0.6671 0.6659 0.9773; 0.8321 0.9125 0.9672"}}, "run_times": ["one route's r²SCAN+rVV10 relaxations and elastic bands in our DFT code, with starts and steps from PET-MAD (95 atoms): 835 s on 8 vCPUs (AMD EPYC).", "a search for paths with PET-MAD, and its r²SCAN+rVV10 saddles in our DFT code, 2 runs (95 atoms): 2,704 to 9,440 s each on 16 vCPUs (AMD EPYC 9755, Intel Xeon Platinum 8259CL).", "r²SCAN+rVV10 single points in our DFT code, with a search for lower electronic states and Bader charges (95 atoms): 1,109 s on 8 vCPUs (Intel Xeon).", "the phases, bands and saddle relaxed again in r²SCAN, in our DFT code, with steps from PET-MAD (95 atoms): 718 s on 8 vCPUs (Intel Xeon).", "r²SCAN single points in our DFT code, with a search for lower electronic states (95 atoms): 208 s on 8 vCPUs (Intel Xeon).", "the phases, bands and saddle relaxed again in PBEsol, in our DFT code, with steps from PET-MAD (95 atoms): 729 s on 8 vCPUs (Intel Xeon).", "PBEsol single points in our DFT code, with a search for lower electronic states (95 atoms): 298 s on 8 vCPUs (Intel Xeon).", "the phases, bands and saddle relaxed again in LDA, in our DFT code, with steps from PET-MAD (95 atoms): 309 s on 8 vCPUs (Intel Xeon).", "LDA single points in our DFT code, with a search for lower electronic states (95 atoms): 785 s on 8 vCPUs (Intel Xeon).", "HSE06 single points in our DFT code, with a search for lower electronic states (95 atoms): 3,783 s on 16 vCPUs (AMD EPYC).", "r²SCAN+rVV10 single points in our DFT code, with a search for lower electronic states and Berry phases (95 atoms): 192 s on 16 vCPUs (AMD EPYC).", "r²SCAN single points in our DFT code, with a search for lower electronic states and Berry phases (95 atoms): 256 s on 8 vCPUs (Intel Xeon).", "PBEsol single points in our DFT code, with a search for lower electronic states and Berry phases (95 atoms): 125 s on 8 vCPUs (Intel Xeon).", "LDA single points in our DFT code, with a search for lower electronic states and Berry phases (95 atoms): 112 s on 8 vCPUs (Intel Xeon)."]}